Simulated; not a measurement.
{"series": "CH2CHOH* → CH2COH* + H*, on the clean faces of conductors", "what_changes": "the face", "about": "These values are gathered from the members' own records, and the series may have further members that aren't given here. A pair of members is compared in the methods that have both. The methods disagree on it if two put it in opposite orders, each by more than any stated margin, and it's otherwise too close to tell if one is within that margin. Signs are counted likewise. A percentage is null where the mean size is within the margin. Agreement between methods doesn't show that they're right.", "quantities": [{"quantity": "the reaction's energy, in eV", "methods_and_checks": ["Plane-wave PAW DFT. rev-vdW-DF2 made the structures and vibrations, from starts that learned potentials proposed, and r²SCAN+rVV10, optB88-vdW and RPBE are single points on those structures. optB88-vdW is close kin to rev-vdW-DF2, so their agreement shows little, and RPBE has no dispersion, so it binds large fragments too weakly. A star marks what is adsorbed. Each fragment is alone in its cell on a clean face, where a film that grows is crowded and rough. Energies are electronic, with no zero-point energy unless they say so. Against 9 binding energies of H, O and small molecules on Ru, Rh and Ir, derived from measurements, the mean absolute error was 0.33 eV (29% of the mean size) in rev-vdW-DF2, 0.49 (43%) in r²SCAN+rVV10, 0.33 (29%) in optB88-vdW and 0.29 (25%) in RPBE. In rev-vdW-DF2, all of them were too strong. RPBE's error is mostly that of NH₃ and two alkanes, which it binds too weakly or not at all. In rev-vdW-DF2, 7 differences between them of over 0.2 eV (0.61 on average) were 25% off, and 100% had the right sign. So rev-vdW-DF2 missed our pass mark (0.2 eV and 25%, with differences under 50% off and 85% right in sign). Trends between faces are barely tested. No measured case had a halogen, a precursor or a large ligand, or was on Mo or a compound."], "members": [{"member": "Ir(111)", "rev-vdW-DF2": -0.34, "r²SCAN+rVV10": -0.39, "optB88-vdW": -0.32, "RPBE": -0.49}, {"member": "Ni(111)", "rev-vdW-DF2": -0.11, "r²SCAN+rVV10": -0.1, "optB88-vdW": -0.04, "RPBE": 0.0}, {"member": "Rh(111)", "rev-vdW-DF2": -0.26, "r²SCAN+rVV10": -0.26, "optB88-vdW": -0.17, "RPBE": -0.29}], "agreement": {"margin": 0.05, "all methods but RPBE": {"on_each_member's_sign": {"agree": 2, "disagree": 0, "too_close_to_tell": 1}, "on_each_pair's_order": {"agree": 3, "disagree": 0}}, "all methods": {"on_each_member's_sign": {"agree": 2, "disagree": 0, "too_close_to_tell": 1}, "on_each_pair's_order": {"agree": 3, "disagree": 0}}, "r²SCAN+rVV10 against rev-vdW-DF2": {"on_each_member's_sign": {"agree": 3, "disagree": 0}, "on_each_pair's_order": {"agree": 3, "disagree": 0}, "mean_difference": -0.0133, "mean_absolute_difference_as_percent_of_the_mean_size": 8.5, "mean_absolute_difference_in_changes_between_members_as_percent_of_their_mean_size": 26.1}, "optB88-vdW against rev-vdW-DF2": {"on_each_member's_sign": {"agree": 2, "disagree": 0, "too_close_to_tell": 1}, "on_each_pair's_order": {"agree": 3, "disagree": 0}, "mean_difference": 0.06, "mean_absolute_difference_as_percent_of_the_mean_size": 25.4, "mean_absolute_difference_in_changes_between_members_as_percent_of_their_mean_size": 30.4}, "RPBE against rev-vdW-DF2": {"on_each_member's_sign": {"agree": 2, "disagree": 0, "too_close_to_tell": 1}, "on_each_pair's_order": {"agree": 3, "disagree": 0}, "mean_difference": -0.0233, "mean_absolute_difference_as_percent_of_the_mean_size": 40.8, "mean_absolute_difference_in_changes_between_members_as_percent_of_their_mean_size": 113.0}}}, {"quantity": "the barrier, as the rise from the reactants to the highest of them, the top and the products, in eV", "methods_and_checks": ["Plane-wave PAW DFT. rev-vdW-DF2 made the structures and vibrations, from starts that learned potentials proposed, and r²SCAN+rVV10, optB88-vdW and RPBE are single points on those structures. optB88-vdW is close kin to rev-vdW-DF2, so their agreement shows little, and RPBE has no dispersion, so it binds large fragments too weakly. A star marks what is adsorbed. Each fragment is alone in its cell on a clean face, where a film that grows is crowded and rough. Energies are electronic, with no zero-point energy unless they say so. Against 15 barriers of small molecules on Ru, Rh, Ir and NiAl, derived from measurements (three are those of functionals that match molecular beams, one of them RPBE), the mean absolute error was 0.41 eV (46% of the mean size) in rev-vdW-DF2, 0.50 (55%) in r²SCAN+rVV10, 0.35 (39%) in optB88-vdW and 0.16 (18%) in RPBE. On average rev-vdW-DF2 put the 7 from the gas 0.56 eV (77%) too low, the 5 splittings on the surface 0.29 eV (31%) too low and the 3 recombinations 0.28 eV (22%) too high. In rev-vdW-DF2, 29 differences between them of over 0.2 eV (0.87 on average) were 58% off, and 86% had the right sign. So rev-vdW-DF2 missed our pass mark (0.2 eV and 25%, with differences under 50% off and 85% right in sign). RPBE met it. Trends between faces are barely tested. No measured case had a halogen, a precursor or a large ligand, or was on Mo or a silicide."], "members": [{"member": "Ir(111)", "rev-vdW-DF2": 0.39, "r²SCAN+rVV10": 0.45, "optB88-vdW": 0.41, "RPBE": 0.26}, {"member": "Ni(111)", "rev-vdW-DF2": 0.49, "r²SCAN+rVV10": 0.47, "optB88-vdW": 0.57, "RPBE": 0.6}, {"member": "Rh(111)", "rev-vdW-DF2": 0.42, "r²SCAN+rVV10": 0.4, "optB88-vdW": 0.51, "RPBE": 0.38}], "agreement": {"margin": 0.05, "all methods but RPBE": {"on_each_member's_sign": {"agree": 3, "disagree": 0}, "on_each_pair's_order": {"agree": 1, "disagree": 0, "too_close_to_tell": 2}}, "all methods": {"on_each_member's_sign": {"agree": 3, "disagree": 0}, "on_each_pair's_order": {"agree": 1, "disagree": 0, "too_close_to_tell": 2}}, "r²SCAN+rVV10 against rev-vdW-DF2": {"on_each_member's_sign": {"agree": 3, "disagree": 0}, "on_each_pair's_order": {"agree": 1, "disagree": 0, "too_close_to_tell": 2}, "mean_difference": 0.00667, "mean_absolute_difference_as_percent_of_the_mean_size": 7.7, "mean_absolute_difference_in_changes_between_members_as_percent_of_their_mean_size": 80.0}, "optB88-vdW against rev-vdW-DF2": {"on_each_member's_sign": {"agree": 3, "disagree": 0}, "on_each_pair's_order": {"agree": 2, "disagree": 0, "too_close_to_tell": 1}, "mean_difference": 0.0633, "mean_absolute_difference_as_percent_of_the_mean_size": 14.6, "mean_absolute_difference_in_changes_between_members_as_percent_of_their_mean_size": 70.0}, "RPBE against rev-vdW-DF2": {"on_each_member's_sign": {"agree": 3, "disagree": 0}, "on_each_pair's_order": {"agree": 2, "disagree": 0, "too_close_to_tell": 1}, "mean_difference": -0.02, "mean_absolute_difference_as_percent_of_the_mean_size": 21.5, "mean_absolute_difference_in_changes_between_members_as_percent_of_their_mean_size": 240.0}}}]}